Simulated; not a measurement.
{"step": "CH3CH(CH3)OH* → CH3CH(CH2)OH* + H*", "covered_by": "F*, 12 in the cell, or 11.6 a nm²", "face": "Ir(111)", "about": "Part of a network of reactions for the thermal atomic layer deposition of Ir on itself. The slab was cut from the crystal at rev-vdW-DF2's lattice (a = 3.859 Å), and is 11.1 Å thick, with its lowest 67% of atoms held. In rev-vdW-DF2's tests of this slab with Cl, CO and an adatom, a finer k-mesh than the energies' moved an energy of adsorption by up to 0.02 eV (1.0%), a wider cell (where the site was the same) by 0.05 eV (2.3%), and more held layers by 0.06 eV (2.9%), where the percentages are of those energies' mean size.", "method": "Plane-wave PAW DFT in our DFT code. rev-vdW-DF2 made the structures and vibrations, from starts that learned potentials proposed, and r²SCAN+rVV10, optB88-vdW and RPBE are single points on those structures. optB88-vdW is close kin to rev-vdW-DF2, so their agreement shows little. RPBE has no dispersion, so it binds large fragments too weakly, to the slab and to each other. A star marks what is adsorbed. Energies are electronic, with no zero-point energy unless they say so. PET-MAD ran with D3 dispersion. The slab is Ir96, with its lowest 64 atoms held, in a cell of 1.03 nm² by 30 Å, with a dipole correction. Its k-mesh is 2×2 shifted for structures and 3×3 shifted for energies, which are extrapolated from a Gaussian smearing of 0.2 eV. Each energy had a search for lower electronic states. rev-vdW-DF2's also tested for a magnet, and the other methods have spin only where it found one. In a bond or a structure the slab's atoms are marked (s) and the layer's (l), and z is from the slab's highest atom under the layer alone. Atoms count as bonded within 1.22 times the sum of their covalent radii plus 0.1 Å, and hollows of different stacking aren't told apart. Wavenumbers are with the slab held still, so by the reduced mass the stretch of a bond to one of its atoms is too low, by up to about half where that atom is much the lighter. The layer is held still too, so the stretch of a heavy atom's bond to one of its light atoms can be several times too low. The layer's copies are spectators, and whatever the equation names is added to them. Every structure has that same count, which stay whole on the slab but are arranged anew, and its energy is taken against the layer alone, as its own search arranged it, which needn't be the lowest way. What is added can squeeze the spectators into the rest of a small cell, which can cost more than on a wide face at this coverage. Only a metal atom that is added, bare or in a complex, may bond to spectators, and not if one of its ligands is their like. Any other bond to one counts as another species, and so as another step. Whether such a layer would form, or last at a process's temperature, isn't tested here. Each reactant and product is at its lowest found, in a cell of its own with the whole layer.", "the_layer_alone_in_rev-vdW-DF2": {"copies_by_their_bonds": {"F to 1 Ir": 12}}, "search": "The learned potential PET-MAD began 18 scans and 40 guesses with the bonds half made, tried tops in 64 further arrangements of the spectators, and refined the lowest. DFT tried 3 of its lowest paths, and a lower one may exist. Moves between sites, of the spectators too, are taken to be faster than the step.", "known_errors": ["Against 15 barriers of small molecules on Ru, Rh, Ir and NiAl, derived from measurements (three are those of functionals that match molecular beams, one of them RPBE), the mean absolute error was 0.41 eV (46% of the mean size) in rev-vdW-DF2, 0.50 (55%) in r²SCAN+rVV10, 0.35 (39%) in optB88-vdW and 0.16 (18%) in RPBE. On average rev-vdW-DF2 put the 7 from the gas 0.56 eV (77%) too low, the 5 splittings on the surface 0.29 eV (31%) too low and the 3 recombinations 0.28 eV (22%) too high. In rev-vdW-DF2, 29 differences between them of over 0.2 eV (0.87 on average) were 58% off, and 86% had the right sign. So rev-vdW-DF2 missed our pass mark (0.2 eV and 25%, with differences under 50% off and 85% right in sign). RPBE met it. Trends between faces are barely tested. No measured case had a halogen, a precursor or a large ligand, or was on Mo or a silicide.", "That check is of clean faces. Among spectators only two values were checked, water's binding among O on Ru and CO's barrier to burning among O on Rh (with 0.44 of a layer, against the measured 0.5), and the mean absolute error was 0.18 eV (20% of the mean size) in rev-vdW-DF2, 0.33 (37%) in r²SCAN+rVV10, 0.18 (21%) in optB88-vdW and 0.27 (30%) in RPBE. These are too few for a pass.", "A lower arrangement may exist. A fragment that is no step's reactant has seldom had such a start.", "Of 161 random states and tops on covered faces, a search twice as long from another seed found one lower by over 0.1 eV for 29 (18%), by 1.12 eV at most, and only a higher one for 25. It found one for 1 of the 2 that had none.", "In 14 random cases with no spin in the narrower cells, VASP's r²SCAN+rVV10 gave the saddles' heights over their two ends within 0.008 eV of this program's on average (1.0% of their mean size), and 0.04 eV at worst."], "outcome": "The top is a saddle that was converged on DFT's forces, with a negative curvature along its mode. DFT relaxations from its two sides gave the structures before and after it. Those could stop at 0.05 eV/Å, so either may be a shelf and no true minimum.", "top_above_the_reactants_eV": {"covered": {"rev-vdW-DF2": 0.48, "r²SCAN+rVV10": 0.45, "optB88-vdW": 0.6, "RPBE": 0.69, "range": "0.24 eV, 43% of their mean size (0.15 eV without RPBE)"}, "clean": {"rev-vdW-DF2": 0.66, "r²SCAN+rVV10": 0.59, "optB88-vdW": 0.78, "RPBE": 0.91}}, "top_above_the_free_molecule_eV": {"covered": {"rev-vdW-DF2": -1.81, "r²SCAN+rVV10": -2.26, "optB88-vdW": -1.82, "RPBE": -0.14, "range": "2.12 eV, 141% of their mean size (0.45 eV without RPBE)", "signs": "agree"}, "clean": {"rev-vdW-DF2": -0.2, "r²SCAN+rVV10": -0.5, "optB88-vdW": -0.13, "RPBE": 0.95}}, "rise_of_the_top_from_the_clean_face_eV": {"rev-vdW-DF2": -1.61, "r²SCAN+rVV10": -1.76, "optB88-vdW": -1.68, "RPBE": -1.09, "range": "0.67 eV, 44% of their mean size (0.15 eV without RPBE)", "signs": "agree"}, "rates": {"about": "By transition-state theory, at kT/h over the highest in free energy of the top and the two sides, with no tunnelling, diffusion or count of equivalent paths. Where two fragments meet, a constant is per site, and is to be multiplied by both coverages. The adsorbate's atoms vibrate harmonically on a rigid slab, with imaginary modes and those under 50 cm⁻¹ raised to that, which understates the entropy of what is loosely bound. They leave out the layer's own vibrations and the entropy of its arrangements. The products apart have no energy here, so no rise to them is counted.", "°C": [200, 300, 400], "forward": {"rev-vdW-DF2_zero_point_change_to_the_top_eV": -0.11, "rev-vdW-DF2_prefactor_over_the_top_at_300_°C_per_s": "3.4e+12", "log10_rate_constant_per_s": {"rev-vdW-DF2": [8.6, 9.3, 9.8], "r²SCAN+rVV10": [8.8, 9.5, 10.0], "optB88-vdW": [7.3, 8.2, 8.9], "RPBE": [6.4, 7.5, 8.2], "range": [2.4, 2.0, 1.8], "range_without_RPBE": [1.5, 1.3, 1.1]}}, "from_the_gas": {"about": "Of an ideal gas that is trapped at every collision, and then either leaves or takes this step, on 15 sites a nm². It assumes a free way to where the path begins, which may be a ready hole in the layer, so the real chance may be orders of magnitude lower.", "collisions_per_site_and_s_at_10_Pa": [10000.0, 9500.0, 8700.0], "log10_chance_per_collision_if_the_way_in_is_free": {"rev-vdW-DF2": [0.0, 0.0, 0.0], "r²SCAN+rVV10": [0.0, 0.0, 0.0], "optB88-vdW": [0.0, 0.0, 0.0], "RPBE": [-3.1, -3.5, -3.7], "range": [3.1, 3.5, 3.7], "range_without_RPBE": [0.0, 0.0, 0.0]}}}, "in_rev-vdW-DF2": {"apart": {"CH3CH(CH3)OH*": "O to 1 Ir", "H*": "H to 1 Ir"}, "along_the_path": {"before": {"eV_against_the_top_on_the_structures_mesh": -0.52, "parting_C1–H2_Å": 1.14, "bonded": "O to 1 Ir"}, "top": {"eV_against_the_top_on_the_structures_mesh": 0.0, "parting_C1–H2_Å": 1.59, "bonded": "C to 1 Ir; H to 1 Ir; O to 1 Ir"}, "after": {"eV_against_the_top_on_the_structures_mesh": -0.28, "parting_C1–H2_Å": 2.6, "bonded": "C to 1 Ir; H to 2 Ir; O to 1 Ir"}}, "at_the_top": {"bonds_to_the_slab_Å": {"C1–Ir(s)": [2.26], "H2–Ir(s)": [1.67], "O11–Ir(s)": [2.08]}, "own_bonds_Å": {"C1–C5": 1.51, "C5–C7": 1.52, "C5–O11": 1.47}, "bader_charge_e": 0.44, "bader_charges_e": {"C1": -0.15, "C5": 0.42, "C7": 0.02, "O11": -0.99}, "work_function_eV": {"the_layer_alone": 8.29, "with_it": 6.79}, "wavenumbers_cm-1": "801i 57 132 205 217 243 273 282 441 470 504 560 696 760 823 904 968 1035 1096 1108 1170 1219 1272 1310 1355 1367 1432 1436 1749 2699 2951 2960 3029 3031 3040 3191", "to_the_nearest_spectators_Å": ["H12–F(l) 1.80", "H4–F(l) 2.02", "H12–F(l) 2.13"], "structure_Å": "C1 0.00 0.00 2.35; H2 -0.82 0.89 1.31; H3 -0.82 0.47 2.93; H4 -0.04 -1.08 2.53; C5 1.32 0.64 2.71; H6 1.38 1.69 2.31; C7 1.59 0.65 4.20; H8 0.82 1.25 4.70; H9 2.57 1.10 4.40; H10 1.56 -0.38 4.60; O11 2.38 -0.13 2.05; H12 3.30 0.14 2.35; Ir(s) -0.26 -0.13 0.10; Ir(s) 2.42 -0.15 -0.03; F(l) 5.03 -0.15 1.92; F(l) 1.11 -2.62 1.90; F(l) 3.75 2.17 1.92"}}, "doubts": ["The barrier to getting through the layer from the gas has no estimate here, and may be what limits this step."], "run_times": ["a search for a fragment's layers with the learned potential PET-MAD (118 atoms): 2,085 s on 16 vCPUs (AMD EPYC).", "anneals by molecular dynamics, and relaxations with a learned potential, and not DFT (108 atoms): 127 s on one shared H100.", "relaxations with a learned potential, and not DFT (108 atoms): 1 s on one shared H100.", "rev-vdW-DF2 relaxation of a slab in our DFT code, 4 runs (108 atoms): 71 to 156 s each on 16 vCPUs (AMD EPYC).", "rev-vdW-DF2 single point on a slab in our DFT code, with a search for lower electronic states, 4 runs (108 to 120 atoms): 86 to 1,017 s each on 16 vCPUs (AMD EPYC, Intel Xeon).", "a search for a fragment's poses with the learned potential PET-MAD (108 atoms): 868 s on 16 vCPUs (AMD EPYC).", "a search for a step's saddles with the learned potential PET-MAD, 2 runs (108 to 120 atoms): 741 to 2,255 s each on 16 vCPUs (AMD EPYC, Intel Xeon).", "a search for a fragment's poses among spectators with the learned potential PET-MAD (120 atoms): 394 s on 16 vCPUs (Intel Xeon).", "rev-vdW-DF2 search for a saddle and its ends in our DFT code, with the learned potential PET-MAD choosing the steps (120 atoms): 2,008 s on 16 vCPUs (Intel Xeon).", "r²SCAN+rVV10 single point on a slab in our DFT code, with a search for lower electronic states, 2 runs (108 to 120 atoms): 534 to 700 s each on 16 vCPUs (Intel Xeon).", "optB88-vdW single point on a slab in our DFT code, with a search for lower electronic states, 2 runs (108 to 120 atoms): 103 to 347 s each on 16 vCPUs (AMD EPYC, Intel Xeon).", "RPBE single point on a slab in our DFT code, with a search for lower electronic states, 2 runs (108 to 120 atoms): 83 to 199 s each on 16 vCPUs (AMD EPYC, Intel Xeon).", "rev-vdW-DF2 force constants of an adsorbate by finite differences in our DFT code, 2 runs (120 atoms): 2,436 to 2,875 s each on 16 vCPUs (Intel Xeon)."]}